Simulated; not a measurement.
{"formula": "Ag15In4Al", "space_group": "P4/mmm", "property": "relaxed structure and formation energy", "method": {"name": "r²SCAN", "program": "dft", "known_error": "On alloys and other crystals with few anions or none in our tests, it missed measured formation enthalpies by 0.05 eV per atom and volumes by 1.5% on average. Its competing phases and elements may have used any of our builds. Put on one zero, their energies agreed within 0.13 meV per atom in nine of ten, but about one magnetic run in fifty ended in another state."}, "notes": ["A learned potential took the relaxation's first steps, and DFT finished it. No distortion of lower symmetry was looked for, except any that an order of spins or orbitals brings, so the crystal may be unstable against one.", "The hull is built from a list of measured and predicted phases of these elements, in the same method. Most of those were relaxed by a learned potential and then loosely by DFT, which in a few left the potential's cell as it was.", "In our tests the cohesive energies of 22 transition metals missed by 0.4 eV per atom on average, and a compound carries its elements' errors in proportion.", "The states at the Fermi level are averaged over about 0.1 eV.", "A label such as Ag1 counts that element's sites, in the structure's order.", "The formation energy is relative to fcc Ag, tetragonal In and fcc Al.", "Our list of phases has no other structure of this formula, so none was compared."], "structure": {"cell": {"a": 4.159, "c": 20.814}, "sites": [["Ag", "1a", 0, 0, 0], ["Ag", "2e", 0, 0.5, 0.5], ["Ag", "2g", 0, 0, 0.1951], ["Ag", "2g", 0, 0, 0.3984], ["Ag", "4i", 0, 0.5, 0.0934], ["Ag", "4i", 0, 0.5, 0.2967], ["In", "2h", 0.5, 0.5, 0.1952], ["In", "2h", 0.5, 0.5, 0.3983], ["Al", "1c", 0.5, 0.5, 0]], "relaxed_in": "r²SCAN", "before_relaxation": {"source": "a calculated one from the Alexandria database", "space_group": "P4/mmm", "cell": {"a": 4.184, "c": 21.283}, "sites": [["Ag", "1a", 0, 0, 0], ["Ag", "2e", 0, 0.5, 0.5], ["Ag", "2g", 0, 0, 0.1948], ["Ag", "2g", 0, 0, 0.3986], ["Ag", "4i", 0, 0.5, 0.0933], ["Ag", "4i", 0, 0.5, 0.2968], ["In", "2h", 0.5, 0.5, 0.1957], ["In", "2h", 0.5, 0.5, 0.3983], ["Al", "1c", 0.5, 0.5, 0]]}}, "values": {"formation_energy_eV_per_atom": -0.037, "energy_above_hull_meV_per_atom": 20, "cohesive_energy_eV_per_atom": 2.85, "band_gap_eV": 0.0, "states_at_fermi_level_per_eV_per_atom": 0.26, "unenhanced_sommerfeld_coefficient_mJ_per_K2_per_mol_of_atoms": 0.62, "density_g_per_cm3": 9.7, "volume_Å3_per_atom": 18.01, "magnetic_order": "none", "dimensions_of_bonding": 3, "is_polar": false, "nearest_neighbours_Å": {"Ag–Ag": 2.85, "Ag–Al": 2.85, "Ag–In": 2.94}, "neighbours": {"Ag1": "8 Ag at 2.85 Å and 4 Al at 2.94 Å [cuboctahedron]", "Ag2 and Ag6": "8 Ag at 2.94 to 2.97 Å and 4 In at 2.96 to 2.97 Å [cuboctahedron]", "Ag3 and Ag4": "4 In at 2.94 Å and 8 Ag at 2.97 Å [cuboctahedron]", "Ag5": "8 Ag (2 at 2.85, 4 at 2.94 and 2 at 2.97 Å), 2 Al at 2.85 Å and 2 In at 2.97 Å [cuboctahedron]", "In1 and In2": "12 Ag at 2.94 to 2.97 Å [cuboctahedron]", "Al": "12 Ag (8 at 2.85 and 4 at 2.94 Å) [cuboctahedron]"}, "lowest_mixture_of_other_formulas": [{"formula": "Ag3In", "space_group": "Pmmn", "share_of_atoms": 0.72, "formation_energy_eV_per_atom": -0.054, "structure_is_by_analogy": true}, {"formula": "Ag4Al", "space_group": "P2_13", "share_of_atoms": 0.25, "formation_energy_eV_per_atom": -0.062, "structure_is_by_analogy": true}, {"formula": "AgIn2", "space_group": "Fm-3m", "share_of_atoms": 0.03, "formation_energy_eV_per_atom": -0.066, "structure_is_by_analogy": true}], "energy_above_that_mixture_meV_per_atom": 20}, "notes_on_the_results": {"notes": ["The AgIn₂ in the mixture lies 19 meV per atom below a measured form, which is in space group I4/mcm (COD 1509415).", "The relaxed crystal is itself among the listed phases, one from Alexandria.", "No lower state came from starting with parallel spins."]}, "run_times": {"relaxation_and_ground_state": ["The learned potential PET-MAD, first guess at the structure, which DFT may not use (20 atoms): 21 s on 4 vCPUs (Intel Xeon).", "r²SCAN single point, 2 runs (20 atoms): 23 s (98 k-points, light settings) and 29 s (32 k-points, spin-polarised) on 4 vCPUs (Intel Xeon).", "r²SCAN single point, 3 runs (20 atoms): from 7 s (98 k-points, spin-polarised, light settings) to 37 s (576 k-points) on 16 vCPUs, summing to 58 s.", "r²SCAN relaxation, 2 runs (20 atoms): 23 s (100 k-points, 6 steps) and 37 s (576 k-points, 5 steps) on 16 vCPUs.", "r²SCAN single point with band energies (20 atoms, 128 k-points, bands at 77 k-points): 25 s on 16 vCPUs (Intel Xeon).", "Together these used 43 vCPU-minutes."]}}